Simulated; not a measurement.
{"material": "amorphous Ge₃₀Sb₁₅Se₃₇Te₁₈", "family": "infrared chalcogenide glasses", "design": {"base": "Se", "second": "Ge", "second_percent": 30, "third": "Sb", "third_percent": 15, "fourth": "Te", "fourth_percent": 18}, "nominal_atomic_percent": {"Ge": 30.0, "Sb": 15.0, "Se": 37.0, "Te": 18.0}, "method": "One cell of this glass, which learned potentials quenched from the melt and DFT then relaxed. One cell's values scatter about the glass's. The melts were cooled under a load, which was chosen to bring six trial glasses near their measured densities. So fast a quench leaves more disorder than a real glass has, and the composition may really crystallise or unmix. VASP then calculated the cells in r²SCAN+rVV10 at one k-point, without spin. A cell counts as relaxed if no force is over 0.15 eV/Å. A learned potential proposes how the ions follow a strain or a field, and directions in which it slides are pinned. That can leave one cell's modulus a fifth too high. The moduli are Voigt's averages, an upper bound. Neighbours are counted within 0.4 Å of the sum of their covalent radii but not across four-membered rings, and their means are over the atoms. The mean bond length averages each kind of bond's median. The formation energy is from the elements' crystals and molecules, whose runs had their own cutoff and k-meshes, with no correction. The electrons' responses are plain r²SCAN's. The spectrum is of independent electrons on a finer mesh, with the empty bands raised by HSE06's shift. Tauc's line is fitted where α is 100,000 to 400,000 per cm. The index is at 1550 nm, from that spectrum alone. The index leaves out the defects' absorption, below the Tauc gap or under 0.25 eV in r²SCAN. A nearly gapless cell's index can be a fifth from the others'.", "check_against_measurements": {"summary": "Against measurements on chalcogenide films and glasses, this method's mean error, and its root-mean-square error in a change, were: density 3% low and 4% (32 cases, and 1 with no value); Young's modulus 14% low and 20% (32 cases); index 7% high and 11% (18 cases); dielectric constant κ 4% high and 24% (8 cases, and 2 with no value); Tauc gap 22% low and 29% (27 cases). Over amorphous materials of all sorts, they were 1% high and 2% for 50 bond lengths, and 1% high and 13% for 53 coordination numbers. Between like materials the Tauc gap did no better than predicting no change. There were too few cases to judge dielectric constant κ. No formation energy or thermal conductivity was compared.", "properties": {"density": {"bar": "met", "least_change_taken_as_resolved": "10%"}, "Young's modulus": {"bar": "missed, with an error in a change of 20%, against a bar of 13% and 44% for predicting no change", "least_change_taken_as_resolved": "22%"}, "refractive index": {"bar": "missed, with an error in a change of 11%, against a bar of 3.5% and 22% for predicting no change", "least_change_taken_as_resolved": "13%"}, "mean bond length": {"bar": "missed, with an error in a change of 2.7% among films, against a bar of 2% and 22% for predicting no change", "least_change_taken_as_resolved": "4%"}, "mean coordination number": {"bar": "missed, with an error in a change of 13% (15% among films), against a bar of 10% and 69% for predicting no change", "least_change_taken_as_resolved": "17%"}}, "failed": {"Tauc gap, between like materials": "an error in a change of 29%, against a bar of 9% and 24% for predicting no change"}}, "atoms_in_the_cell": {"Ge": 31, "Sb": 16, "Se": 38, "Te": 18}, "density_g_per_cm3": 5.112, "youngs_modulus_gpa": 24.057, "mean_coordination": 2.796, "mean_bond_length_angstrom": 2.599, "formation_energy_ev_per_atom": -0.088, "static_dielectric_constant": 22.004, "refractive_index": 3.823, "tauc_gap_ev": 0.771, "bulk_modulus_gpa": 19.293, "shear_modulus_gpa": 9.309, "electronic_dielectric_constant": 12.383, "hse06_gap_between_levels_at_gamma_ev": 0.969, "failures": [], "structure_from_the_learned_potential": {"cubic_cell_side_angstrom": 14.553, "positions_angstrom": {"Ge": [[10.909, 12.966, 2.145], [0.903, 13.073, 11.991], [3.155, 12.422, 11.033], [7.425, 0.244, 7.623], [6.226, 10.679, 6.854], [2.685, 3.831, 7.577], [11.447, 3.896, 5.001], [0.199, 1.578, 7.178], [0.776, 8.505, 2.682], [12.41, 14.382, 14.03], [12.042, 4.422, 12.699], [8.203, 5.603, 4.499], [11.319, 5.622, 1.84], [13.359, 14.537, 4.162], [12.101, 1.432, 10.437], [7.886, 12.341, 7.72], [10.761, 1.646, 0.339], [3.969, 10.447, 8.127], [2.724, 9.963, 13.572], [6.514, 3.052, 5.757], [7.468, 3.376, 9.613], [6.947, 8.197, 13.744], [10.111, 9.77, 7.074], [4.901, 6.019, 11.25], [2.76, 2.115, 4.395], [6.692, 8.528, 3.245], [9.638, 3.574, 8.291], [3.24, 9.26, 4.681], [4.514, 1.239, 2.815], [12.227, 10.119, 3.867], [4.831, 6.44, 1.369]], "Sb": [[0.052, 10.477, 6.841], [11.932, 7.148, 9.546], [2.094, 3.738, 13.11], [0.816, 5.194, 3.889], [3.394, 13.965, 14.206], [8.399, 8.915, 10.564], [9.302, 13.9, 11.188], [5.581, 8.582, 11.499], [3.401, 1.36, 8.604], [6.948, 13.152, 1.365], [6.475, 3.998, 12.142], [3.164, 6.0, 9.173], [10.465, 6.696, 13.169], [0.873, 6.94, 10.791], [13.891, 11.324, 10.663], [6.952, 2.422, 0.43]], "Se": [[0.934, 8.035, 4.997], [13.071, 12.834, 1.22], [14.337, 7.41, 8.484], [10.923, 0.209, 3.654], [3.683, 4.124, 5.354], [5.513, 0.714, 6.31], [0.328, 3.944, 7.0], [11.181, 9.66, 9.235], [10.574, 0.012, 9.11], [6.931, 1.018, 9.834], [7.901, 11.886, 10.087], [6.122, 4.299, 7.881], [5.6, 8.996, 1.048], [2.546, 11.283, 6.206], [2.094, 0.496, 6.06], [11.733, 8.649, 5.691], [12.721, 0.762, 6.44], [5.281, 6.73, 3.827], [6.292, 0.154, 13.847], [0.883, 1.079, 9.395], [3.246, 6.099, 13.003], [1.327, 12.021, 14.138], [9.139, 6.31, 10.957], [12.746, 5.806, 3.94], [4.496, 2.978, 1.12], [3.714, 13.609, 2.195], [9.34, 13.357, 0.366], [10.162, 10.904, 3.026], [9.73, 4.078, 3.09], [13.776, 11.775, 4.644], [4.176, 13.062, 9.066], [9.977, 12.081, 6.622], [11.867, 3.499, 9.053], [14.072, 12.528, 8.406], [1.321, 6.42, 1.614], [8.897, 7.734, 3.341], [2.377, 10.167, 2.41], [13.109, 8.994, 1.963]], "Te": [[2.146, 9.962, 10.767], [9.084, 9.613, 13.41], [12.719, 8.115, 12.166], [0.815, 2.529, 2.727], [6.186, 10.929, 4.212], [12.808, 3.62, 0.564], [0.135, 0.794, 13.084], [7.749, 8.549, 7.277], [7.178, 0.906, 3.08], [11.566, 12.471, 12.314], [4.83, 11.709, 13.056], [10.099, 5.684, 6.726], [3.989, 2.317, 11.49], [9.093, 1.841, 6.348], [14.533, 4.192, 11.185], [4.233, 7.687, 7.278], [7.417, 5.794, 0.113], [10.185, 2.435, 12.3]]}}, "structure_relaxed_by_dft": {"cubic_cell_side_angstrom": 14.557, "positions_angstrom": {"Ge": [[10.966, 13.012, 2.115], [0.865, 13.093, 12.083], [3.088, 12.521, 11.015], [7.365, 0.277, 7.599], [6.265, 10.664, 6.895], [2.615, 3.818, 7.627], [11.482, 3.822, 4.861], [0.183, 1.601, 7.094], [0.761, 8.48, 2.77], [12.415, 14.415, 14.028], [11.873, 4.322, 12.474], [8.224, 5.507, 4.285], [11.537, 5.561, 1.716], [13.478, 0.013, 4.159], [11.913, 1.601, 10.56], [7.861, 12.397, 7.743], [10.846, 1.693, 0.494], [4.106, 10.145, 8.219], [2.797, 10.04, 13.587], [6.337, 2.951, 5.673], [7.474, 3.529, 9.491], [6.924, 8.247, 13.833], [10.144, 9.819, 7.174], [4.986, 5.883, 11.23], [2.734, 1.991, 4.342], [6.621, 8.501, 3.275], [9.576, 3.546, 8.127], [3.229, 9.257, 4.733], [4.579, 1.173, 2.845], [12.24, 10.191, 3.966], [4.715, 6.427, 1.382]], "Sb": [[0.04, 10.385, 6.949], [11.892, 7.246, 9.629], [2.093, 3.661, 12.94], [0.89, 5.123, 3.817], [3.474, 14.098, 14.2], [8.332, 8.992, 10.724], [9.229, 13.958, 11.197], [5.542, 8.517, 11.581], [3.294, 1.288, 8.825], [6.929, 13.214, 1.348], [7.085, 4.352, 12.18], [3.224, 6.061, 9.116], [10.397, 6.51, 13.368], [1.022, 6.995, 10.81], [13.865, 11.254, 10.807], [6.823, 2.581, 0.141]], "Se": [[1.002, 7.915, 5.066], [13.11, 12.787, 1.155], [14.333, 7.443, 8.572], [11.07, 0.313, 3.56], [3.633, 4.007, 5.316], [5.347, 0.68, 6.453], [0.276, 3.973, 6.842], [11.236, 9.796, 9.319], [10.625, 0.018, 9.157], [7.017, 1.157, 9.795], [7.818, 11.94, 10.093], [6.096, 4.348, 7.715], [5.46, 8.977, 1.099], [2.565, 11.164, 6.414], [1.982, 0.408, 5.978], [11.689, 8.656, 5.718], [12.697, 0.774, 6.381], [5.228, 6.687, 3.84], [6.306, 0.17, 13.759], [0.683, 1.023, 9.341], [3.327, 5.999, 12.993], [1.398, 12.091, 14.224], [9.164, 6.361, 11.026], [12.842, 5.752, 3.906], [4.391, 2.844, 1.096], [3.826, 13.531, 2.166], [9.378, 13.544, 0.407], [10.189, 11.011, 3.102], [9.85, 4.058, 2.863], [13.831, 11.774, 4.763], [4.166, 13.203, 9.124], [9.989, 12.124, 6.691], [11.746, 3.569, 9.052], [14.149, 12.431, 8.534], [1.282, 6.482, 1.542], [8.852, 7.786, 3.381], [2.272, 10.228, 2.518], [13.082, 8.972, 2.104]], "Te": [[2.126, 10.046, 10.808], [8.905, 9.865, 13.46], [12.732, 7.865, 12.281], [0.8, 2.452, 2.641], [6.142, 10.887, 4.237], [12.945, 3.652, 0.365], [0.123, 0.823, 13.088], [7.798, 8.563, 7.37], [7.15, 0.773, 3.179], [11.516, 12.518, 12.351], [4.831, 11.827, 12.956], [10.067, 5.615, 6.516], [4.044, 2.131, 11.555], [9.034, 1.769, 6.245], [0.538, 4.213, 10.655], [4.344, 7.657, 7.12], [7.411, 5.869, 0.327], [9.879, 2.371, 12.508]]}}, "run_times": ["melt and quench on a learned NEP in LAMMPS, and an anneal on PET-MAD-S 1.6, 6 runs (97 to 103 atoms): 1,098 to 1,188 s each on 4 vCPUs (AMD EPYC).", "r²SCAN+rVV10 relaxation in VASP, 6 runs (97 to 103 atoms): 519 to 1,189 s each on 16 vCPUs (AMD EPYC).", "r²SCAN response to a field in VASP, 4 runs (97 to 103 atoms): 1,110 to 5,992 s each on 16 vCPUs (AMD EPYC).", "r²SCAN+rVV10 force constants in VASP, 4 runs (97 to 103 atoms): 527 to 1,047 s each on 16 vCPUs (AMD EPYC, Intel Xeon).", "r²SCAN+rVV10 elastic constants in VASP, 5 runs (97 to 103 atoms): 610 to 1,090 s each on 16 vCPUs (AMD EPYC, Intel Xeon).", "HSE06 levels in VASP, 4 runs (97 to 103 atoms): 160 to 300 s each on 16 vCPUs (AMD EPYC, Intel Xeon).", "r²SCAN optical spectrum in VASP, 4 runs (97 to 103 atoms): 339 to 609 s each on 16 vCPUs (AMD EPYC).", "r²SCAN+rVV10 elastic constants in VASP, with no result: 1,395 s on 16 vCPUs (AMD EPYC)."]}